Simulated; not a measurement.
{"formula": "Ca3Ce2ZrN6", "space_group": "C2/m", "property": "orbital make-up of the electronic states", "method": {"name": "r²SCAN, with Löwdin's projections of the states", "program": "our DFT code", "known_error": "In our tests on 61 crystals, our DFT code and VASP agreed within 0.05 eV on a centre and 1 point on a share nine times in ten, but another choice of orbitals often changes a share by 10 to 60% of itself, and typically moves a centre by 0.1 eV, or by 0.3 for an early metal's d and 0.7 for a metal's p."}, "notes": ["Our DFT code projects the states on free atoms' orbitals, made orthogonal by Löwdin's method, and our own script averages over energy, so counts and shares are approximate.", "A shell's centre is the mean energy of the middle 80% of its filled states, over all its element's atoms, and its marks are the means around their 10% and 90% points. Its count includes its share of the bonds, so a formally empty shell has one too.", "What a shell has below the lowest energy that is counted, as in the 2s bands of N, O and F, is left out, so its count can be short.", "Energies are from the valence-band top, and states are counted down to −12 eV. A shell may have gaps between its marks, so its centre is a mean and needn't be a level. Weight in a distant band can pull a mark far out, and the centre too.", "The shares of the highest filled and the lowest empty state are means over any states that are degenerate with them. Those within 0.3 eV can differ, since a flatter band nearby can outweigh that state.", "The rest of the states lies in shells that aren't named, such as most elements' outer s, or in no orbital, as between the atoms. Most metals' empty p shells aren't projected on, so their neighbours' counts and shares take in part of that weight.", "The empty d shell of Ca is projected on for the shares, and not for the counts.", "The d shells of Ca and Ce are wide enough to take in part of the neighbours' states, so their weight in the filled states can be too high.", "These states are calculated without spin–orbit coupling, which would split Ce 4f.", "The remaining notes are on the crystal's structure and ground state.", "The gap in r²SCAN is typically 20 to 30% too narrow, by our tests."], "structure": {"cell": {"a": 6.028, "b": 10.447, "c": 6.002, "beta": 109.53}, "sites": [["Ca", "2a", 0, 0, 0], ["Ca", "4g", 0, 0.337, 0], ["Ce", "4h", 0, 0.167, 0.5], ["Zr", "2d", 0, 0.5, 0.5], ["N", "4i", 0.2535, 0, 0.7178], ["N", "8j", 0.2325, 0.3406, 0.7197]], "relaxed_in": "r²SCAN", "starting_structure": "a calculated one from the Alexandria database"}, "values": {"filled_shells": {"Ce 5d": {"electrons_per_atom": 1.8, "centre_eV": -2.01, "lower_mark_eV": -4.1, "upper_mark_eV": -0.8}, "Ce 4f": {"electrons_per_atom": 0.9, "centre_eV": -0.76, "lower_mark_eV": -2.2, "upper_mark_eV": -0.2}, "Zr 4d": {"electrons_per_atom": 2.2, "centre_eV": -2.01, "lower_mark_eV": -5.1, "upper_mark_eV": -0.9}, "N 2p": {"electrons_per_atom": 4.2, "centre_eV": -1.39, "lower_mark_eV": -2.6, "upper_mark_eV": -0.3}}, "shares_within_0.3_eV_of_the_valence_band_top_percent": {"N 2p": 73, "Ce 4f": 11, "Ca 3d": 6, "Ce 5d": 3, "Zr 4d": 1, "the rest": 6}, "shares_within_0.3_eV_of_the_conduction_band_bottom_percent": {"Ce 4f": 84, "Ca 3d": 6, "Zr 4d": 4, "Ce 5d": 4, "N 2p": 1, "the rest": 1}, "shares_of_the_highest_filled_state_percent": {"N 2p": 77, "Ce 4f": 15, "Ce 5d": 1, "the rest": 6}, "shares_of_the_lowest_empty_state_percent": {"Ce 4f": 70, "Ca 3d": 13, "Ce 5d": 7, "Zr 4d": 7, "N 2p": 2, "the rest": 2}}, "ground_state": {"method": "r²SCAN", "program": "our DFT code", "energy_above_hull_meV_per_atom": 9, "magnetic_order": "none"}, "run_times": {"this_property": ["Our DFT code, r²SCAN single point with density of states, 2 runs (12 atoms, 5×5×5 k-mesh, 1,210-point k-mesh for the density of states): 25 to 31 s each on 16 vCPUs (Intel Xeon).", "Of these, the runs added for the analysis of the shells (methods run: r²SCAN) used 6.7 vCPU-minutes.", "Of these, the runs added for the analysis of the band edges (methods run: r²SCAN) used 8.3 vCPU-minutes.", "A calculation may also rest on runs that weren't added for it."]}}